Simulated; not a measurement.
{"formula": "Ba2CuF6", "space_group": "C2/m", "property": "refractive index and optical absorption", "method": {"name": "r²SCAN by independent particles, moved to HSE06's gap, without excitons, local fields, phonons or spin–orbit coupling", "program": "dft", "known_error": "We have no test on magnets, and in our tests on 54 other crystals with direct gaps over 1.2 eV, it missed the refractive index measured below the gap by 3% on average."}, "notes": ["The onsets share the error of HSE06's gap. In our tests on 44 magnetic insulators of 3d metals, HSE06 missed the measured gap, mostly an edge of absorption, by 0.7 eV on average, and was usually too wide.", "The remaining notes are on the crystal's structure and ground state.", "r²SCAN can choose the wrong magnetic order, or give one to a crystal that really has none."], "caution": "Some of these results are doubtful; see the notes after them.", "values": {"refractive_index_at_long_wavelengths": 1.55, "electronic_permittivity": 2.41, "refractive_index_at_589_nm": 1.56, "refractive_index_at_589_nm_by_polarisation": {"along b": 1.55, "at 23° from c": 1.55, "at 23° from a": 1.58}, "birefringence_at_long_wavelengths": 0.022, "birefringence_at_589_nm": 0.023, "abbe_number": 96, "onset_of_direct_absorption_at_1_per_μm_eV": 5.24, "onset_above_band_gap_eV": 0.82, "onset_of_direct_absorption_at_10_per_μm_eV": 7.39, "direct_absorption_at_589_nm_per_μm": 0, "efficiency_of_an_ideal_solar_cell_0.5_μm_thick_by_direct_absorption_percent": 0.0}, "structure": {"cell": {"a": 9.783, "b": 5.909, "c": 4.503, "beta": 90.51}, "sites": [["Ba", "4i", 0.3331, 0, 0.7328], ["Cu", "2a", 0, 0, 0], ["F", "4i", 0.161, 0, 0.2313], ["F", "8j", 0.0919, 0.2649, 0.7651]], "relaxed_in": "r²SCAN", "starting_structure": "a calculated one from the Alexandria database"}, "ground_state": {"method": "r²SCAN", "program": "dft", "energy_above_hull_meV_per_atom": 29, "magnetic_order": "antiferromagnetic", "kind_of_order_is_decided_in_this_method": false}, "notes_on_the_results": {"notes": ["Every transition is moved up by 3.22 eV, which makes the least direct gap 4.41 eV, as in HSE06. That is also its band gap.", "The transition across r²SCAN's least direct gap is forbidden or nearly so: its Kane energy 2|p|²/m is under 0.01 eV. No transition at that point up to 3.0 eV higher has a mean Kane energy of 1 eV.", "Direct absorption that is under 1 per μm, but can still matter in a thick piece, begins at the least direct gap of 4.41 eV.", "Some polarisation reaches 1 per μm at 5.10 eV, and each has done so by 6.48 eV. But they don't all reach it at once until 7.33 eV.", "Up to 11 eV, the mean ε₂, smoothed by 0.1 eV, has peaks of 0.64 at 7.6 eV and 0.83 at 9.3 eV.", "The shift exceeds the gap that it corrects, so the strength of the absorption near the edge is uncertain. Where that absorption is strong, the index is uncertain too, even at long wavelengths. In a magnet one shift for all transitions is crude, and those within an ion's own shell, which colour many such crystals, are missing.", "The remaining notes are on the crystal's structure and ground state.", "The crystal's relaxation began in space group P-3m1 with 9 atoms in the primitive cell, and didn't keep that symmetry.", "The crystal lies 29 meV per atom above another structure of this formula, a measured one (COD 7221242) in space group Cmce.", "The magnetic order is undecided, since the lowest states are too close to rank with confidence.", "Without a U, the gap in r²SCAN of a compound with moments on an open d shell can be several times too narrow."]}, "run_times": {"this_property": ["HSE06 single point with band energies (18 atoms, 30 k-points, bands at 6 k-points, spin-polarised): 32 s on 16 vCPUs (AMD EPYC).", "r²SCAN single point with independent-particle optics (18 atoms, 150 k-points, 75-point k-mesh for the optics, 157 bands, k·p interpolation between the k-points, spin-polarised): 38 s on 16 vCPUs (AMD EPYC).", "r²SCAN single point with independent-particle optics (18 atoms, 150 k-points, 1 k-point for the optics, 44 empty bands, spin-polarised): 36 s on 16 vCPUs (AMD EPYC).", "Together these used 28 vCPU-minutes."]}}